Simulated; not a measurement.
{"material": "amorphous Ta₀.₆La₀.₄O₂.₁ on GaN", "family": "amorphous insulators on GaN and silicon carbide", "design": {"channel": "GaN", "host": "Ta", "guest": "La", "share": 0.4, "nitrogen": 0}, "what": "one cell of amorphous Ta₀.₆La₀.₄O₂.₁", "formula": "La12Ta18O63", "method": "Quenched from the melt with the learned potential PET-MAD, which also gave the vibrations, and relaxed with its cell in r²SCAN (our DFT code). The gap with vibrations is from one snapshot, so its difference from the gap at rest is noisy. A gap is at Γ. It passes over one filled level for every 20 anions, and up to as many empty ones that are spread over fewer than ten atoms. The optical permittivity is from r²SCAN in VASP.", "check_against_measurements": {"summary": "Barriers for holes were compared with 18 photoemission values from three groups, mostly of simple oxides on GaN. A change of insulator within one group's values was 0.63 eV off, against 1.03 eV for predicting no change, but among the metal oxides alone it was hardly better than predicting no change. Barriers for electrons failed the same check (1.6 eV off, no better than no change), and oxynitrides, the interface's own dipole and the other properties are unchecked.", "properties": {"barrier for holes": {"bar": "missed, with an error in a change of 0.63 eV, where 0.5 was allowed and predicting no change gives 1.03", "least_change_taken_as_resolved": "0.65 eV"}}, "failed": {"barrier for electrons": "an error in a change of 1.63 eV, against a bar of 0.50 and 1.60 for predicting no change"}}, "known_limit": "Against 12 measured cases on GaN and SiC, ten of this method's conduction edges were within about 0.8 eV, as often high as low. MgO's was about 3 eV too low, and that of an oxide of Al and Ti 1.5 eV too high. So a change in the barrier for electrons between insulators was no better than predicting none.", "caveats": ["By our own rule, a cell is partly crystallised if its cations' strongest Bragg peak is over half a perfect crystal's. Glassy ones have 0.15 to 0.4 of it, and some lie between.", "The hybrid's gaps of these glasses can miss those of real films by about 2 eV either way. Silica's is 9.9 eV against a measured 8.9 (Afanas'ev and Stesmans, 2000), and MgO's barriers on GaN are 2.3 eV for holes and 0.1 for electrons, against a measured 1.2 and 2.8 (Supardan and colleagues, 2019)."], "quench_ps": 14.4, "partly_crystallised": false, "density_g_cm3": 6.616, "optical_permittivity_zz": 3.796, "gap_ev": {"r2scan": 4.321, "hse06": 5.398, "dielectric_dependent_pbe0": 6.29, "dielectric_dependent_pbe0_with_vibrations": 6.184}, "cations": {"La": {"anions_around": 7.167, "median_bond_angstrom": 2.49}, "Ta": {"anions_around": 5.444, "median_bond_angstrom": 1.955}}, "largest_force_left_ev_angstrom": 0.035, "structure_from_learned_potential": {"lattice_angstrom": [[11.359, 0.0, 0.0], [0.0, 11.359, 0.0], [0.0, 0.0, 11.359]], "sites_fractional": [["O", 0.3469, 0.3655, 0.9718], ["O", 0.7345, 0.5933, 0.6777], ["O", 0.2006, 0.8081, 0.9873], ["Ta", 0.5398, 0.4353, 0.7442], ["O", 0.1709, 0.0271, 0.6108], ["La", 0.0259, 0.1427, 0.215], ["Ta", 0.2305, 0.4284, 0.8522], ["Ta", 0.0536, 0.8402, 0.2305], ["O", 0.5074, 0.2865, 0.8264], ["O", 0.7906, 0.5328, 0.1517], ["O", 0.7702, 0.1416, 0.8554], ["O", 0.8998, 0.2289, 0.036], ["O", 0.0024, 0.7345, 0.3777], ["La", 0.7046, 0.0882, 0.3274], ["Ta", 0.2175, 0.96, 0.4707], ["O", 0.6794, 0.3699, 0.6731], ["O", 0.4266, 0.7704, 0.151], ["O", 0.9505, 0.6197, 0.6257], ["O", 0.0734, 0.9871, 0.8524], ["Ta", 0.9977, 0.9356, 0.7049], ["Ta", 0.127, 0.4214, 0.4319], ["O", 0.621, 0.8032, 0.6423], ["O", 0.1409, 0.1563, 0.0104], ["O", 0.2242, 0.7953, 0.4933], ["O", 0.5134, 0.5634, 0.6239], ["O", 0.1839, 0.301, 0.5187], ["O", 0.7328, 0.4483, 0.4824], ["Ta", 0.8406, 0.8263, 0.3995], ["O", 0.8593, 0.2088, 0.2926], ["O", 0.3173, 0.0142, 0.8753], ["La", 0.2322, 0.387, 0.1511], ["O", 0.6058, 0.9256, 0.8428], ["O", 0.5773, 0.5313, 0.864], ["O", 0.6455, 0.3099, 0.0431], ["O", 0.0706, 0.9585, 0.1104], ["Ta", 0.8133, 0.6839, 0.1079], ["O", 0.1461, 0.534, 0.7532], ["O", 0.1822, 0.2807, 0.7899], ["O", 0.3627, 0.4332, 0.7324], ["O", 0.4468, 0.7992, 0.9238], ["Ta", 0.3614, 0.1068, 0.2372], ["O", 0.4157, 0.2461, 0.1537], ["O", 0.4729, 0.3164, 0.5589], ["O", 0.1041, 0.7792, 0.6987], ["Ta", 0.627, 0.3104, 0.5075], ["La", 0.6871, 0.7199, 0.8383], ["Ta", 0.7487, 0.1756, 0.0114], ["O", 0.2998, 0.5838, 0.1238], ["O", 0.4788, 0.0555, 0.6863], ["O", 0.7339, 0.0468, 0.1092], ["La", 0.7069, 0.0176, 0.682], ["Ta", 0.4418, 0.9345, 0.7924], ["O", 0.9125, 0.94, 0.2909], ["La", 0.0568, 0.6575, 0.8932], ["Ta", 0.4912, 0.2666, 0.9943], ["La", 0.5542, 0.9157, 0.0779], ["O", 0.119, 0.457, 0.9746], ["O", 0.5284, 0.1117, 0.9852], ["Ta", 0.8461, 0.4803, 0.6175], ["O", 0.1592, 0.5796, 0.5115], ["La", 0.9853, 0.221, 0.8326], ["Ta", 0.0578, 0.7126, 0.5458], ["O", 0.9102, 0.3872, 0.7318], ["Ta", 0.1844, 0.0033, 0.9828], ["La", 0.346, 0.6653, 0.3145], ["La", 0.3158, 0.6388, 0.6699], ["Ta", 0.6255, 0.6742, 0.5475], ["O", 0.3039, 0.607, 0.8879], ["O", 0.6348, 0.2919, 0.3442], ["O", 0.3748, 0.8276, 0.6934], ["O", 0.9299, 0.0816, 0.6783], ["La", 0.3236, 0.2095, 0.6497], ["O", 0.678, 0.754, 0.0422], ["O", 0.7395, 0.9338, 0.4675], ["Ta", 0.3338, 0.7134, 0.0188], ["O", 0.9833, 0.7271, 0.1287], ["O", 0.3116, 0.0093, 0.1167], ["O", 0.9653, 0.8677, 0.5424], ["O", 0.6864, 0.1616, 0.5333], ["La", 0.8348, 0.4044, 0.3038], ["O", 0.3451, 0.0444, 0.4088], ["O", 0.9589, 0.4409, 0.4862], ["O", 0.7758, 0.7667, 0.2543], ["O", 0.8647, 0.8681, 0.7649], ["O", 0.2221, 0.1962, 0.2634], ["O", 0.7739, 0.6856, 0.4686], ["O", 0.518, 0.0427, 0.248], ["O", 0.2611, 0.4692, 0.3397], ["O", 0.113, 0.9843, 0.3513], ["O", 0.2034, 0.7914, 0.2481], ["O", 0.8623, 0.6596, 0.9427], ["O", 0.5165, 0.6961, 0.428], ["O", 0.0543, 0.3707, 0.2858]]}, "structure_after_r2scan": {"lattice_angstrom": [[11.546, 0.138, -0.353], [0.138, 11.214, -0.1], [-0.353, -0.1, 11.512]], "sites_fractional": [["O", 0.3501, 0.3641, 0.9697], ["O", 0.7548, 0.5904, 0.6812], ["O", 0.1907, 0.8072, 0.9873], ["Ta", 0.5462, 0.4265, 0.7592], ["O", 0.2125, 0.0531, 0.58], ["La", 0.031, 0.1654, 0.2102], ["Ta", 0.2398, 0.4309, 0.8463], ["Ta", 0.0457, 0.8608, 0.241], ["O", 0.5029, 0.2769, 0.8306], ["O", 0.8152, 0.5218, 0.1426], ["O", 0.7583, 0.1275, 0.8529], ["O", 0.9069, 0.2236, 0.0256], ["O", 0.0033, 0.7419, 0.3871], ["La", 0.7132, 0.0952, 0.323], ["Ta", 0.2217, 0.962, 0.4494], ["O", 0.6661, 0.3499, 0.6823], ["O", 0.4344, 0.7527, 0.1602], ["O", 0.9712, 0.6266, 0.635], ["O", 0.0463, 0.9879, 0.864], ["Ta", 0.9694, 0.9298, 0.7154], ["Ta", 0.1292, 0.4342, 0.4192], ["O", 0.6277, 0.7967, 0.6274], ["O", 0.1392, 0.162, 0.0085], ["O", 0.2179, 0.8047, 0.5196], ["O", 0.5302, 0.5688, 0.6542], ["O", 0.1876, 0.3135, 0.5054], ["O", 0.7339, 0.4485, 0.5014], ["Ta", 0.8336, 0.8159, 0.3966], ["O", 0.8563, 0.2186, 0.2744], ["O", 0.2842, 0.0132, 0.8667], ["La", 0.2352, 0.3902, 0.1437], ["O", 0.5987, 0.9119, 0.8458], ["O", 0.6053, 0.5138, 0.8795], ["O", 0.6374, 0.2779, 0.0436], ["O", 0.0689, 0.9662, 0.1186], ["Ta", 0.8247, 0.6762, 0.1035], ["O", 0.1676, 0.5523, 0.7507], ["O", 0.1844, 0.2874, 0.7803], ["O", 0.3699, 0.4342, 0.7331], ["O", 0.4267, 0.8306, 0.9515], ["Ta", 0.3652, 0.1017, 0.2288], ["O", 0.4154, 0.2426, 0.1468], ["O", 0.4692, 0.3166, 0.5372], ["O", 0.0955, 0.8012, 0.7093], ["Ta", 0.6247, 0.3096, 0.5129], ["La", 0.6869, 0.7113, 0.8352], ["Ta", 0.7586, 0.1645, 0.0071], ["O", 0.2725, 0.5986, 0.1271], ["O", 0.4701, 0.058, 0.6997], ["O", 0.7376, 0.0357, 0.0999], ["La", 0.6792, 0.0112, 0.6809], ["Ta", 0.4347, 0.9464, 0.8146], ["O", 0.9013, 0.9346, 0.2927], ["La", 0.0567, 0.6603, 0.882], ["Ta", 0.4813, 0.245, 0.991], ["La", 0.5638, 0.8997, 0.0909], ["O", 0.1265, 0.4622, 0.958], ["O", 0.4856, 0.0832, 0.9672], ["Ta", 0.8717, 0.4932, 0.6108], ["O", 0.1602, 0.5864, 0.509], ["La", 0.9925, 0.2202, 0.8324], ["Ta", 0.0666, 0.7281, 0.5495], ["O", 0.9243, 0.3886, 0.7211], ["Ta", 0.1753, 0.0021, 0.9818], ["La", 0.3425, 0.6695, 0.3142], ["La", 0.3296, 0.6398, 0.6672], ["Ta", 0.6353, 0.6553, 0.5501], ["O", 0.3304, 0.6076, 0.8982], ["O", 0.6432, 0.3004, 0.3499], ["O", 0.3908, 0.8225, 0.7181], ["O", 0.9247, 0.0845, 0.6795], ["La", 0.3269, 0.2175, 0.6405], ["O", 0.6827, 0.7385, 0.0365], ["O", 0.7281, 0.9258, 0.4483], ["Ta", 0.3297, 0.7162, 0.0237], ["O", 0.9826, 0.7372, 0.1431], ["O", 0.3069, 0.0009, 0.113], ["O", 0.9463, 0.8654, 0.5503], ["O", 0.6773, 0.1535, 0.5288], ["La", 0.8205, 0.412, 0.3099], ["O", 0.3517, 0.0222, 0.3821], ["O", 0.9625, 0.453, 0.473], ["O", 0.7733, 0.7516, 0.2503], ["O", 0.8392, 0.867, 0.7667], ["O", 0.2332, 0.2012, 0.2556], ["O", 0.7767, 0.6742, 0.4678], ["O", 0.5263, 0.0463, 0.2401], ["O", 0.2596, 0.4775, 0.3328], ["O", 0.0925, 0.012, 0.3588], ["O", 0.2013, 0.8259, 0.2917], ["O", 0.8712, 0.661, 0.9423], ["O", 0.5127, 0.6567, 0.4374], ["O", 0.0539, 0.3786, 0.2738]]}, "run_times": ["r²SCAN and HSE06 on the channel's crystal in our DFT code (4 atoms): 11 s on 16 vCPUs (Intel Xeon).", "melt, quench and vibrations of the glass with PET-MAD, 6 runs (93 atoms): 1,301 to 1,402 s each on 4 vCPUs (AMD EPYC).", "r²SCAN relaxation of the glass in our DFT code, 6 runs (93 atoms): 274 to 782 s each on 16 vCPUs (AMD EPYC, Intel Xeon).", "levels of the glass in our DFT code, once with HSE06 and twice with dielectric-dependent PBE0, 6 runs (93 atoms): 253 to 1,895 s each on 16 vCPUs (AMD EPYC, Intel Xeon).", "melt and quench of the insulator on the channel with PET-MAD, 10 runs (276 atoms): 1,216 to 1,823 s each on 16 vCPUs (AMD EPYC).", "r²SCAN relaxation of the stack in our DFT code, 10 runs (366 atoms): 496 to 936 s each on 16 vCPUs (Intel Xeon)."]}